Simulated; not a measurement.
{"formula": "Sr2MgNi3As4", "space_group": "P-4m2", "property": "orbital make-up of the electronic states", "method": {"name": "r²SCAN, with Löwdin's projections of the states", "program": "our DFT code", "known_error": "In our tests on 61 crystals, our DFT code and VASP agreed within 0.05 eV on a centre and 1 point on a share nine times in ten, but another choice of orbitals often changes a share by 10 to 60% of itself, and typically moves a centre by 0.1 eV, or by 0.3 for an early metal's d and 0.7 for a metal's p."}, "notes": ["Our DFT code projects the states on free atoms' orbitals, made orthogonal by Löwdin's method, and our own script averages over energy, so counts and shares are approximate.", "A shell's centre is the mean energy of the middle 80% of its filled states, over all its element's atoms, and its marks are the means around their 10% and 90% points. Its count includes its share of the bonds, so a formally empty shell has one too.", "Energies are from the Fermi level, and states are counted down to −12 eV, or −17 for As 4s and As 4p. A shell may have gaps between its marks, so its centre is a mean and needn't be a level. Weight in a distant band can pull a mark far out, and the centre too.", "Densities of states are of both spins, and are converged to about 5%, except beside narrow peaks and in dips. Those at the Fermi level are averaged over about 0.1 eV, so beside a steep edge they take in its tail.", "The rest of the states lies in shells that aren't named, such as most elements' outer s, or in no orbital, as between the atoms. Most metals' empty p shells aren't projected on, so their neighbours' counts and shares take in part of that weight.", "The empty d shell of Sr is projected on for the shares, and not for the counts.", "The d shell of Sr is wide enough to take in part of the neighbours' states, so its weight at the Fermi level can be too high."], "structure": {"cell": {"a": 4.266, "c": 10.111}, "sites": [["Sr", "2g", 0, 0.5, 0.2633], ["Mg", "1a", 0, 0, 0], ["Ni", "1b", 0.5, 0.5, 0], ["Ni", "2g", 0, 0.5, 0.6087], ["As", "1c", 0.5, 0.5, 0.5], ["As", "1d", 0, 0, 0.5], ["As", "2g", 0, 0.5, 0.8533]], "relaxed_in": "r²SCAN", "starting_structure": "a calculated one from the Alexandria database"}, "values": {"filled_shells": {"Ni 3d": {"electrons_per_atom": 8.9, "centre_eV": -1.79, "lower_mark_eV": -3.5, "upper_mark_eV": -0.7}, "As 4s": {"electrons_per_atom": 1.7, "centre_eV": -11.34, "lower_mark_eV": -12.7, "upper_mark_eV": -7.2}, "As 4p": {"electrons_per_atom": 4.2, "centre_eV": -3.51, "lower_mark_eV": -5.7, "upper_mark_eV": -1.0}}, "states_at_the_fermi_level_per_eV_per_atom": 0.4, "mean_states_per_eV_per_atom_in_ranges_from_the_fermi_level": {"−1.5 to 0 eV": 0.96, "−0.3 to 0 eV": 0.43, "0 to 0.3 eV": 0.38, "0 to 1.5 eV": 0.25}, "shares_at_the_fermi_level_percent": {"Ni 3d": 51, "As 4p": 33, "Sr 4d": 8, "As 4s": 2, "the rest": 5}, "states_at_the_fermi_level_per_eV_per_atom_of_its_element": {"Sr 4d": 0.16, "Ni 3d": 0.68, "As 4s": 0.022, "As 4p": 0.33}}, "ground_state": {"method": "r²SCAN", "program": "our DFT code", "energy_above_hull_meV_per_atom": 80, "magnetic_order": "none"}, "notes_on_the_results": {"notes": ["Within 1.5 eV of the Fermi level the density of states, per eV and atom and averaged over about 0.1 eV, is highest (1.55) at −1.20 eV. It stays above half of that from −2.12 to −0.48 eV, which reaches beyond those 1.5 eV. Within 1.5 eV of the Fermi level it is lowest (0.12) at +1.30 eV."]}, "run_times": {"this_property": ["Our DFT code, r²SCAN single point with density of states, 2 runs (10 atoms, 256 k-points, 1,792-point k-mesh for the density of states): 36 to 37 s each on 16 vCPUs (AMD EPYC).", "Of these, the runs added for the analysis of the shells (methods run: r²SCAN) used 9.6 vCPU-minutes.", "Of these, the runs added for the analysis of the Fermi level (methods run: r²SCAN) used 9.9 vCPU-minutes.", "A calculation may also rest on runs that weren't added for it."]}}